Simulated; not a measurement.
{"formula": "Ca2In5Ga", "space_group": "I4/mmm", "property": "Bader charges", "method": {"name": "r²SCAN, with Bader's analysis of the density", "program": "our DFT code", "known_error": "In our tests on over 100 crystals, our DFT code's and VASP's mean charges of an element differed by 0.01 e in the median, and by about 0.3 e at most, in perchlorates, where our DFT code's match a calculation with all the electrons."}, "notes": ["Sites are numbered by element in the order of the structure's list, and are given only where an element's atoms differ by 0.05 e or more.", "A Bader charge is not an oxidation state: in a salt it's usually smaller, and in an alloy it also counts how the atoms share the space.", "Our own script averages the atoms' charges, and gives any maximum of the density on a bond between two like atoms of a non-metal or metalloid to those atoms.", "Electrons between the atoms, as in an electride, count as an atom's unless the density has a maximum there."], "structure": {"cell": {"a": 6.518, "c": 9.34}, "sites": [["Ca", "4c", 0, 0.5, 0], ["In", "2a", 0, 0, 0], ["In", "8f", 0.25, 0.25, 0.25], ["Ga", "2b", 0, 0, 0.5]], "relaxed_in": "r²SCAN", "starting_structure": "a calculated one from the Alexandria database"}, "values": {"mean_charges_e": {"Ca": 1.29, "In": -0.41, "Ga": -0.54}, "charges_of_unlike_sites_e": {"In1": -0.45, "In2": -0.4}, "mean_basin_volumes_Å3": {"Ca": 14.3, "In": 28.7, "Ga": 26.5}}, "ground_state": {"method": "r²SCAN", "program": "our DFT code", "energy_above_hull_meV_per_atom": 75, "magnetic_order": "none"}, "notes_on_the_results": {"notes": ["The remaining notes are on the crystal's structure and ground state.", "The crystal's relaxation began in space group I4mm with 8 atoms in the primitive cell, and ended within 0.03 Å of the higher symmetry of space group I4/mmm."]}, "run_times": {"this_property": ["Our DFT code, r²SCAN single point with Bader charges (8 atoms, 432 k-points): 26 s on 4 vCPUs (AMD EPYC)."]}}